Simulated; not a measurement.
{"formula": "CaAmV2O8", "space_group": "I-4m2", "property": "electric field gradients and quadrupole couplings", "method": {"name": "r²SCAN", "program": "dft", "known_error": "In our tests on 74 crystals, none a known magnet or with a U, 83 quadrupole couplings lay typically 10% from the measured ones, but small ones can be far off, and in four salts with nearly degenerate d orbitals Fe's Mössbauer splittings were mostly 1.6 to 3 times too large."}, "notes": ["The gradients are for atoms at rest. Vzz is the tensor's principal value of largest size. A coupling is the size of eQVzz/h, for the isotope's tabulated quadrupole moment Q (Stone, IAEA, INDC(NDS)-0833, 2021). A site's number counts its element's sites in the structure's order.", "Spin–orbit coupling is left out, which can move the gradients at and beside Am. In our tests it moved some heavy elements' by next to nothing, and Bi's in Bi₂Se₃ by over half.", "The gradients are those of the magnetic state, whose order, uneven filling of the orbitals or slight distortion can give a site a gradient or an asymmetry that the structure's symmetry forbids. Where it makes a site's atoms differ, the largest is given. An NQR line leaves out the hyperfine field of that order, which would split it.", "The remaining notes are on the crystal's structure and ground state.", "Nearly all the compounds of Am from which the hull is built are copies of like elements' compounds, so a missing competing phase is likelier than usual.", "A partly filled 5f shell has several states in r²SCAN, and a calculation can end in one that is up to 0.1 eV per atom above the lowest, with another gap and another ranking of the magnetic orders. In our tests against measurement, r²SCAN bound trivalent americium too weakly, by about 0.8 eV for each Am atom, and tetravalent by 0.4. So it can make americium divalent where it really isn't.", "r²SCAN puts the filled 5f levels of americium too high and the empty ones too low, so the real gap may be much wider than r²SCAN's, as it was by 1.5 to 2 eV in our tests of three dioxides.", "r²SCAN can choose the wrong magnetic order, or give one to a crystal that really has none."], "caution": "The crystal's structure or ground state is in some doubt; see the notes after the results.", "structure": {"cell": {"a": 7.177, "c": 6.299}, "sites": [["Ca", "2a", 0, 0, 0], ["Am", "2c", 0, 0.5, 0.25], ["V", "2b", 0, 0, 0.5], ["V", "2d", 0, 0.5, 0.75], ["O", "8i", 0.1871, 0, 0.6682], ["O", "8i", 0.3213, 0, 0.0716]], "relaxed_in": "r²SCAN", "starting_structure": "a guess, made by putting other elements into another crystal's structure, with its cell estimated from like compounds, by learned potentials and a fit to DFT's volumes"}, "values": {"sites": {"Ca": {"Vzz_1e21_V_per_m2": 1.68, "asymmetry": 0.0, "isotope": "43Ca", "quadrupole_coupling_size_MHz": 1.66, "highest_NQR_line_MHz": 0.356}, "Am": {"Vzz_1e21_V_per_m2": null}, "V1": {"Vzz_1e21_V_per_m2": -2.7, "asymmetry": 0.0, "Vzz_axis": "along c", "isotope": "51V", "quadrupole_coupling_size_MHz": 3.39, "highest_NQR_line_MHz": 0.727}, "V2": {"Vzz_1e21_V_per_m2": -6.38, "asymmetry": 0.0, "Vzz_axis": "along c", "isotope": "51V", "quadrupole_coupling_size_MHz": 8.02, "highest_NQR_line_MHz": 1.72}, "O1": {"Vzz_1e21_V_per_m2": 3.49, "asymmetry": 0.07, "isotope": "17O", "quadrupole_coupling_size_MHz": 2.16, "highest_NQR_line_MHz": 0.647}, "O2": {"Vzz_1e21_V_per_m2": 2.01, "asymmetry": 0.58, "isotope": "17O", "quadrupole_coupling_size_MHz": 1.25, "highest_NQR_line_MHz": 0.353}}}, "ground_state": {"method": "r²SCAN", "program": "dft", "energy_above_hull_meV_per_atom": 8, "magnetic_order": "ferromagnetic"}, "notes_on_the_results": {"notes": ["In 10²¹ V/m², Vzz comes out as +18.5 (asymmetry 0.00) at Am. That isn't given as a value, since the f shell may be partly filled, and this calculation can't be relied on for which of its orbitals are filled.", "By Löwdin's projections, V1's d orbitals hold 3.27 electrons, and dxy + dx²−y² − (dxz + dyz)/2 − dz² is −0.01, with z along the axis of Vzz; V2's d orbitals hold 3.28 electrons, and dxy + dx²−y² − (dxz + dyz)/2 − dz² is −0.03, with z along the axis of Vzz. These counts move charge from anions to cations, so they compare only between sites with like neighbours, and to about 0.03 electron. A positive imbalance makes Vzz more positive, but uneven p orbitals, which aren't counted, often outweigh it.", "The remaining notes are on the crystal's structure and ground state.", "The ground state's moments on americium are the spins alone, without the orbital moments that spin–orbit coupling brings. The real moments on americium, and their order, may be quite different, or they may vanish."]}, "run_times": {"this_property": ["r²SCAN single point with electric field gradients (12 atoms, 256 k-points, spin-polarised): 1.9 min on 4 vCPUs (Intel Xeon).", "r²SCAN single point (12 atoms, 256 k-points, spin-polarised): 2.0 min on 4 vCPUs (Intel Xeon).", "Together these used 15 vCPU-minutes."]}}